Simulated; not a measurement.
{"formula": "BaI2", "space_group": "Pnma", "property": "relaxed structure and ground state", "method": {"name": "r²SCAN+D4", "program": "dft", "in_general": "The crystal is relaxed with density functional theory in a plane-wave PAW code, using r²SCAN+D4, with spin. That is r²SCAN, a meta-GGA functional, with the D4 correction for dispersion forces. DFT starts from a learned potential's guess (PET-MAD or PET-OMat) where that lies near the starting structure, and from the starting structure too where the guess goes far. A few collinear magnetic orders are tried wherever a moment survives, and the relaxation keeps the starting symmetry unless such an order lowers it. All this is at 0 K, for perfectly ordered crystals, without zero-point energy, spin–orbit coupling or a Hubbard U. D4 adds an attraction between pairs of atoms, whose strength goes by their elements, their numbers of neighbours and their estimated charges, and a term for triples. For many elements the pairs' strength can change abruptly with the number of neighbours, which put steps of up to 40 meV per atom in the energies of their measured crystals as we scaled the cells. Such steps turned up with Be, Na, Mg, K, Ca, Cr, Mn, Fe, Co, Ni, Rb, Sr, Tc, Ru, Pd, In, Sn, Cs, Ba, Eu, Re, Os, Tl and Pb, though seldom with some of them. Smaller ones, of up to about 7 meV per atom, also turned up with some of the other elements, most often Mo and W.", "caveats": ["Spin–orbit coupling, which is left out, may narrow this gap. In our tests on 207 iodides, pooled over methods from PBE and r²SCAN to hybrids and G₀W₀, it took 0.2 eV off the gap in the median, and up to 0.5."]}, "notes": ["The dispersion term of r²SCAN+D4 can change abruptly with an atom's number of neighbours. As we scaled measured crystals' cells, this put steps of up to 10 meV per atom in the energies of some with Ba. We didn't check this crystal or its elements' references for such a step. One could make its cell and energy wrong."], "values": {"volume_Å3_per_atom": 42.45, "density_g_per_cm3": 5.1, "formation_energy_eV_per_atom": -2.101, "band_gap_eV": 3.79, "least_direct_gap_eV": 3.79, "magnetic_order": "none"}, "structure": {"cell": {"a": 8.928, "b": 5.318, "c": 10.73}, "sites": [["Ba", "4c", 0.2481, 0.25, 0.1186], ["I", "4c", 0.0253, 0.25, 0.8328], ["I", "4c", 0.1434, 0.25, 0.4295]], "relaxed_in": "r²SCAN+D4", "starting_structure": "a measured one from the Crystallography Open Database", "before_relaxation": {"space_group": "Pnma", "cell": {"a": 8.922, "b": 5.304, "c": 10.695}, "sites": [["Ba", "4c", 0.2366, 0.25, 0.1215], ["I", "4c", 0.029, 0.25, 0.8387], ["I", "4c", 0.1393, 0.25, 0.4265]]}}, "measured": ["Measured at an unlisted temperature: a = 8.922 Å, b = 5.304 Å and c = 10.695 Å (Brackett et al., Journal of Physical Chemistry 67, 2132, 1963; COD 1527184). The relaxed volume is 0.7% larger. In the measured cell, the relaxed fractional coordinates put every atom within 0.11 Å of its measured place."], "notes_on_the_results": {"notes": ["Relaxed BaI₂: space group Pnma, 12 atoms in the primitive cell, 42.45 Å³ per atom, 5.10 g/cm³", "Neighbours: Ba has 9 I at 3.46 to 4.06 Å. I1 has 5 Ba (3 at 3.65 and 2 at 4.06 Å). I2 has 4 Ba (1 at 3.46, 2 at 3.48 and 1 at 3.57 Å).", "Formation energy: −2.101 eV per atom, from bcc Ba (space group Im-3m) and solid I₂ (space group Cmce).", "Magnetism: no moments survive from a start with parallel spins.", "Band gap (r²SCAN+D4): 3.79 eV, direct, at Γ. Spin–orbit coupling, which is left out, may narrow this gap. In our tests on 207 iodides, pooled over methods from PBE and r²SCAN to hybrids and G₀W₀, it took 0.2 eV off the gap in the median, and up to 0.5."]}, "run_times": {"this_calculation": ["r²SCAN+D4 single point (12 atoms, 24 k-points, spin-polarised): 17 s on 4 vCPUs (AMD EPYC).", "r²SCAN+D4 relaxation (12 atoms, 24 k-points, 5 steps): 18 s on 4 vCPUs (AMD EPYC).", "r²SCAN+D4 relaxation (12 atoms, 90 k-points, 2 steps): 6 s on 16 vCPUs (AMD EPYC).", "r²SCAN+D4 single point with band energies (12 atoms, 24 k-points, bands at 58 k-points): 9 s on 16 vCPUs (AMD EPYC).", "r²SCAN+D4 single point with band energies (12 atoms, 24 k-points, bands at 14 k-points): 15 s on 4 vCPUs (AMD EPYC).", "Together these used 7.3 vCPU-minutes."]}}